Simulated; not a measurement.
{"formula": "NaBiO3", "space_group": "R-3", "property": "relaxed structure and ground state", "method": {"name": "BLYP", "program": "dft", "in_general": "The crystal is relaxed with density functional theory in a plane-wave PAW code, using BLYP, a GGA functional, with spin. DFT starts from a learned potential's guess (PET-MAD or PET-OMat) where that lies near the starting structure, and from the starting structure too where the guess goes far. A few collinear magnetic orders are tried wherever a moment survives, and the relaxation keeps the starting symmetry unless such an order lowers it. All this is at 0 K, for perfectly ordered crystals, without zero-point energy, spin–orbit coupling, a Hubbard U or long-range dispersion forces."}, "structure": {"cell": {"a": 5.741, "c": 16.438}, "sites": [["Na", "6c", 0, 0, 0.1368], ["Bi", "6c", 0, 0, 0.343], ["O", "18f", 0.0166, 0.3874, 0.9259]], "relaxed_in": "BLYP", "starting_structure": "a measured one from the Crystallography Open Database", "before_relaxation": {"space_group": "R-3", "cell": {"a": 5.567, "c": 15.989}, "sites": [["Na", "6c", 0, 0, 0.1446], ["Bi", "6c", 0, 0, 0.3428], ["O", "18f", 0.0174, 0.3888, 0.9256]]}}, "values": {"volume_Å3_per_atom": 15.64, "density_g_per_cm3": 5.94, "formation_energy_eV_per_atom": -1.166, "band_gap_eV": 0.94, "least_direct_gap_eV": 1.05, "magnetic_order": "none"}, "measured": ["Measured at an unlisted temperature: a = 5.567 Å and c = 15.989 Å (Kumada et al., Materials Research Bulletin 35, 2397, 2000; COD 1526788). The relaxed volume is 9.3% larger. In the measured cell, the relaxed fractional coordinates put every atom within 0.13 Å of its measured place."], "notes_on_the_results": {"notes": ["Relaxed NaBiO₃: space group R-3, 10 atoms in the primitive cell, 15.64 Å³ per atom, 5.94 g/cm³", "Neighbours: Na has 6 O (3 at 2.41 and 3 at 2.65 Å) [NaO₆ octahedron, angles 69 to 103°]. Bi has 6 O (3 at 2.15 and 3 at 2.20 Å) [BiO₆ octahedron, angles 80 to 98°]. O has 2 Bi at 2.15 and 2.20 Å and 2 Na at 2.41 and 2.65 Å. The shortest Bi–Bi distance is 3.33 Å, Na–Bi 3.39 Å and Na–Na 3.46 Å.", "Formation energy: −1.166 eV per atom, from bcc Na (space group Im-3m), rhombohedral Bi (space group R-3m) and O₂ molecules.", "Magnetism: no moments survive from a start with parallel spins.", "Band gap (BLYP): 0.94 eV, indirect, from a point near k = (0.54, −0.38, 0.37) to Γ. The least direct gap is 1.05 eV, at Γ. Here k is in the reciprocal axes of the conventional cell."]}, "run_times": {"this_calculation": ["BLYP single point, 2 runs (10 atoms): 9 s (320 k-points) and 13 s (4×4×4 k-mesh, spin-polarised) on 4 vCPUs (Intel Xeon).", "BLYP relaxation, 2 runs (10 atoms): 6 s (5×5×5 k-mesh, 2 steps) and 8 s (4×4×4 k-mesh, 7 steps) on 4 vCPUs (Intel Xeon).", "BLYP single point with band energies, 2 runs (10 atoms, 196 k-points): 8 s (bands at 33 k-points) and 9 s (bands at 139 k-points) on 4 vCPUs (Intel Xeon).", "Together these used 3.5 vCPU-minutes."]}}